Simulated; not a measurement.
{"formula": "Sc8FeGa3", "space_group": "P6_3mc", "property": "magnetic moments under pressure", "method": {"name": "r²SCAN, from cells of slightly less and more volume with the shape and atoms relaxed, at 0 K", "program": "dft", "known_error": "In our tests of r²SCAN on three strongly magnetic metals, the net moment's fall with pressure was within 12% of the measured one in two of them, but three times too small in YFe₂, and in 29 crystals whose d ln m/d ln V was 1 or more, another meta-GGA found no magnetic order in half, and typically differed by a factor of two in the rest."}, "notes": ["The remaining notes are on the crystal's structure and ground state.", "r²SCAN puts the magnetic metals Cr, Fe and Co too low in energy beside many of their compounds, so one that has been made can seem unstable, most of all where that element is among its competing phases.", "r²SCAN can give a metal moments that are too large, or that the real one lacks, and can choose the wrong order."], "caution": "The crystal's structure or ground state is in some doubt; see the notes after the results.", "values": {"log_moment_slope_with_log_volume": 3.54, "hydrostatic_bulk_modulus_GPa": 69.9}, "structure": {"cell": {"a": 9.371, "c": 6.367}, "sites": [["Sc", "2a", 0, 0, 0], ["Sc", "2b", "1/3", "2/3", 0.1089], ["Sc", "6c", 0.174, 0.826, 0.7756], ["Sc", "6c", 0.4687, 0.5313, 0.4821], ["Fe", "2b", "1/3", "2/3", 0.7149], ["Ga", "6c", 0.1639, 0.8361, 0.239]], "relaxed_in": "r²SCAN", "starting_structure": "a guess, made by putting other elements into another crystal's structure, and relaxing or resizing it with learned potentials"}, "ground_state": {"method": "r²SCAN", "program": "dft", "energy_above_hull_meV_per_atom": 6, "magnetic_order": "ferrimagnetic", "kind_of_order_is_decided_in_this_method": false}, "notes_on_the_results": {"notes": ["With 2% less and more volume (steps of 0.02 in ln V), and the shape and atoms relaxed, in the same magnetic order, the pressure changes by +1.45 and −1.34 GPa, which is a bulk modulus of 69.9 GPa. Each 1% of volume changes a by 0.26% and c by 0.47%.", "The integral of the spin density's size, which is 0.32 μB per atom, changes by −7.45% when squeezed and by +6.73% when stretched, so d ln m/d ln V is 3.54. The net moment changes by −0.058 and +0.050 μB per formula unit.", "The remaining notes are on the crystal's structure and ground state.", "The magnetic order is undecided, since the lowest states are too close to rank with confidence."]}, "run_times": {"this_property": ["r²SCAN relaxation in a fixed cell, 5 runs (24 atoms, 216 k-points, spin-polarised): from 1.9 min (1 step) to 6.6 min (4 steps) on 16 vCPUs (Intel Xeon), summing to 19 min."]}}